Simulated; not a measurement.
{"formula": "C12H12BIN8Pb", "space_group": "P-1", "property": "surface energy and band edges", "of": {"face": "(0 1 1)", "termination": "I (out of CNH3I), with H at 0.14 Å, Pb at 0.27 Å, C (out of C2H) at 1.00 Å, N at 1.31 Å, half a plane of H at 1.42 Å, CH (out of C2H) at 1.84 Å, NH at 1.99 Å, C at 2.11 Å, C2N at 2.42 Å, CNH3 (out of CNH3I) at 2.89 Å and CH at 3.17 Å beneath it as cut"}, "method": {"name": "r²SCAN+rVV10 on a slab, with HSE06 for the band edges that are marked so", "program": "dft", "known_error": "In our tests on ten faces, ionisation energies were on average 0.4 eV off in HSE06 and 0.8 in r²SCAN, and up to 1.1 and 1.7 too low (MgO), and seven faces' affinities 0.3 and 0.4 eV off on average, and up to 0.9 and 1.2; the surface energy is untested."}, "notes": ["The band edges are the crystal's own, and leave out the face's states in the gap.", "Layers, chains or molecules can stay where the learned potential left them, with forces under the limit, so the outer atoms' moves are unsure.", "The cut isn't flat, but goes round some atoms.", "The cut breaks 1.5 Pb–N (2.53 Å) bonds per nm², besides 1.5 H–I (3.02 Å) contacts, for the two new faces together.", "The slab is bare and stoichiometric. A learned potential (PET-OMat) chose its cut and starting positions, from which r²SCAN+rVV10 relaxed it, with its middle held. A reconstruction may have been missed.", "The remaining notes are on the crystal's structure and ground state.", "Without spin–orbit coupling, the gap in r²SCAN+rVV10 of a halide of Tl or Pb is typically about 10% too narrow.", "With spin–orbit coupling a gap in r²SCAN+rVV10 is usually too narrow, so it needn't be nearer the real one than the gap without."], "caution": "The crystal's structure or ground state is in some doubt; see the notes after the results.", "values": {"surface_energy_J_per_m2": 0.2, "ionisation_energy_eV": 5.39, "electron_affinity_eV": 1.54, "ionisation_energy_hse06_eV": 5.71, "electron_affinity_hse06_eV": 1.19, "gap_at_face_eV": 3.5, "empty_surface_states_below_conduction_bottom_eV": 0.36, "tensile_surface_stress_averaged_over_directions_N_per_m": 0.0, "outer_atoms_move_out_from_slab_middle_A": {"I": -0.44}}, "structure": {"cell": {"a": 8.449, "b": 10.052, "c": 10.88, "alpha": 101.67, "beta": 105.27, "gamma": 103.9}, "sites": [["Pb", "2i", 0.0492, 0.1689, 0.1417], ["B", "2i", 0.2737, 0.3553, 0.7285], ["C", "2i", 0.0309, 0.7536, 0.4529], ["C", "2i", 0.0918, 0.7974, 0.5883], ["C", "2i", 0.1485, 0.1101, 0.7649], ["C", "2i", 0.1651, 0.5742, 0.7655], ["C", "2i", 0.157, 0.6046, 0.9649], ["C", "2i", 0.1868, 0.2848, 0.4718], ["C", "2i", 0.2063, 0.4854, 0.9345], ["C", "2i", 0.286, 0.5456, 0.2937], ["C", "2i", 0.3461, 0.1167, 0.9403], ["C", "2i", 0.4027, 0.2384, 0.9062], ["C", "2i", 0.434, 0.6471, 0.3058], ["C", "2i", 0.4558, 0.4336, 0.2396], ["N", "2i", 0.0465, 0.228, 0.3657], ["N", "2i", 0.1321, 0.6598, 0.8585], ["N", "2i", 0.1471, 0.2983, 0.5849], ["N", "2i", 0.1859, 0.0369, 0.8508], ["N", "2i", 0.212, 0.467, 0.8069], ["N", "2i", 0.2761, 0.2336, 0.7936], ["N", "2i", 0.3007, 0.412, 0.2519], ["N", "2i", 0.4575, 0.4252, 0.7293], ["H", "2i", 0.0303, 0.076, 0.6822], ["H", "2i", 0.0982, 0.7588, 0.3816], ["H", "2i", 0.1551, 0.5857, 0.6674], ["H", "2i", 0.1407, 0.6548, 0.0562], ["H", "2i", 0.2232, 0.8459, 0.6543], ["H", "2i", 0.1706, 0.5593, 0.3116], ["H", "2i", 0.2384, 0.4141, 0.9918], ["H", "2i", 0.3167, 0.3154, 0.4689], ["H", "2i", 0.4082, 0.081, 1.0218], ["H", "2i", 0.4697, 0.7623, 0.3338], ["H", "2i", 0.4923, 0.6505, 0.7915], ["H", "2i", 0.5221, 0.3249, 0.9487], ["I", "2i", 0.3179, 0.0094, 0.2563]], "relaxed_in": "r²SCAN+rVV10", "starting_structure": "a measured one from the Crystallography Open Database", "slab": {"atoms": 210, "thickness_A": 18.2, "surface_cell": {"a": 8.45, "b": 16.24, "gamma": 88.4}}}, "ground_state": {"method": "r²SCAN+rVV10", "program": "dft", "energy_above_hull_meV_per_atom": 168, "magnetic_order": "none"}, "notes_on_the_results": {"notes": ["The values leave out spin–orbit coupling, which takes the crystal's gap from 3.86 to 3.39 eV, and can move both band edges.", "The remaining notes are on the crystal's structure and ground state.", "The ground state's band edges weren't searched for again with spin–orbit coupling, so its gap with that may be too wide."]}, "run_times": {"this_property": ["The learned potential PET-OMat, first guess at the structure, which DFT may not use (70 atoms): 44 s on 4 vCPUs (AMD EPYC).", "The learned potential PET-OMat, screening and relaxations of candidate slabs, 8 runs: from 11 s (at most 128 atoms) to 39 min (at most 200 atoms, 12 faces) on 16 vCPUs (AMD EPYC), summing to 65 min.", "r²SCAN+rVV10 relaxation in a fixed cell, 6 runs (cell with vacuum): from 84 s (140 atoms, 4 k-points, 9 steps) to 8.3 min (210 atoms, 4 k-points, 8 steps) on 16 vCPUs (Intel Xeon), summing to 21 min.", "r²SCAN+rVV10 single point, 12 runs: from 15 s (70 atoms, 24 k-points) to 3.3 min (210 atoms, 6 k-points, cell with vacuum) on 16 vCPUs, summing to 13 min.", "r²SCAN+rVV10 single point with band energies, 5 runs: from 9 s (70 atoms, 8 k-points, bands at 1 k-point) to 4.5 min (210 atoms, 6 k-points, bands at 17 k-points, cell with vacuum) on 16 vCPUs, summing to 11 min.", "HSE06 single point with band energies (70 atoms, 8 k-points, bands at 2 k-points): 80 s on 32 vCPUs (Intel Xeon).", "HSE06 single point, 3 runs (140 atoms, cell with vacuum): from 70 s to 3.8 min (both of those: 2 k-points) on 16 vCPUs, summing to 7.6 min.", "Together these used 32 vCPU-hours.", "These runs were for 3 cuts of its faces together."]}}